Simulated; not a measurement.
{"formula": "AuPSe", "space_group": "Pca2_1", "property": "orbital make-up of the electronic states", "method": {"name": "r²SCAN+rVV10, with Löwdin's projections of the states", "program": "our DFT code", "known_error": "In our tests on 61 crystals, our DFT code and VASP agreed within 0.05 eV on a centre and 1 point on a share nine times in ten, but another choice of orbitals often changes a share by 10 to 60% of itself, and typically moves a centre by 0.1 eV, or by 0.3 for an early metal's d and 0.7 for a metal's p."}, "notes": ["Our DFT code projects the states on free atoms' orbitals, made orthogonal by Löwdin's method, and our own script averages over energy, so counts and shares are approximate.", "A shell's centre is the mean energy of the middle 80% of its filled states, over all its element's atoms, and its marks are the means around their 10% and 90% points. Its count includes its share of the bonds, so a formally empty shell has one too.", "Energies are from the valence-band top, and states are counted down to −12 eV, or −17 for P 3p and Se 4p. A shell may have gaps between its marks, so its centre is a mean and needn't be a level. Weight in a distant band can pull a mark far out, and the centre too.", "The shares of the highest filled and the lowest empty state are means over any states that are degenerate with them. Those within 0.3 eV can differ, since a flatter band nearby can outweigh that state.", "The rest of the states lies in shells that aren't named, such as most elements' outer s, or in no orbital, as between the atoms. Most metals' empty p shells aren't projected on, so their neighbours' counts and shares take in part of that weight.", "These states are calculated without spin–orbit coupling, which would split Au 5d and Se 4p."], "caution": "The crystal's structure or ground state is in some doubt; see the notes after the results.", "values": {"filled_shells": {"Au 5d": {"electrons_per_atom": 9.4, "centre_eV": -5.01, "lower_mark_eV": -6.8, "upper_mark_eV": -3.3}, "P 3p": {"electrons_per_atom": 3.4, "centre_eV": -3.72, "lower_mark_eV": -8.0, "upper_mark_eV": -0.8}, "Se 4p": {"electrons_per_atom": 4.4, "centre_eV": -3.89, "lower_mark_eV": -7.6, "upper_mark_eV": -1.2}}, "shares_within_0.3_eV_of_the_valence_band_top_percent": {"P 3p": 50, "Se 4p": 26, "Au 5d": 12, "the rest": 12}, "shares_within_0.3_eV_of_the_conduction_band_bottom_percent": {"P 3p": 41, "Au 5d": 22, "Se 4p": 21, "the rest": 15}, "shares_of_the_highest_filled_state_percent": {"P 3p": 47, "Se 4p": 30, "Au 5d": 13, "the rest": 10}, "shares_of_the_lowest_empty_state_percent": {"P 3p": 37, "Au 5d": 23, "Se 4p": 22, "the rest": 18}}, "structure": {"cell": {"a": 7.961, "b": 5.852, "c": 5.685}, "sites": [["Au", "4a", 0.0022, 0.2317, 0], ["P", "4a", 0.0927, 0.1363, 0.3881], ["Se", "4a", 0.0931, 0.6418, 0.0922]], "relaxed_in": "r²SCAN+rVV10", "starting_structure": "a calculated one from the Alexandria database"}, "ground_state": {"method": "r²SCAN+rVV10", "program": "our DFT code", "energy_above_hull_meV_per_atom": 61, "magnetic_order": "none"}, "notes_on_the_results": {"notes": ["The remaining notes are on the crystal's structure and ground state.", "In r²SCAN+rVV10, a gap as narrow as this crystal's is often half the real one, or less."]}, "run_times": {"this_property": ["Our DFT code, r²SCAN+rVV10 single point with density of states (12 atoms, 100 k-points, 700-point k-mesh for the density of states): 49 s on 16 vCPUs (AMD EPYC)."]}}